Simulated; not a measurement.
{"formula": "Na2MnSn2S6", "space_group": "C2/m", "property": "relaxed structure and formation energy", "method": {"name": "r²SCAN", "program": "dft", "known_error": "On compounds other than oxides and halides in our tests, it missed measured formation enthalpies by 0.06 eV per atom and volumes by 1.6% on average. Its competing phases and elements may have used any of our builds. Put on one zero, their energies agreed within 0.13 meV per atom in nine of ten, but about one magnetic run in fifty ended in another state."}, "notes": ["A learned potential took the relaxation's first steps, and DFT finished it. No distortion of lower symmetry was looked for, except any that an order of spins or orbitals brings, so the crystal may be unstable against one.", "The values with spin–orbit coupling rest on a further run, with no atom moved and the spins started along c. All the others leave it out.", "The hull is built from a list of measured and predicted phases of these elements, in the same method. Most of those were relaxed by a learned potential and then loosely by DFT, which in a few left the potential's cell as it was.", "In our tests the cohesive energies of 22 transition metals missed by 0.4 eV per atom on average, and a compound carries its elements' errors in proportion.", "A label such as S1 counts that element's sites, in the structure's order.", "Our list of phases has no other structure of this formula, so none was compared.", "Its gap is called direct or indirect in the zone of the magnetic cell, which is twice as large as the crystal's primitive cell and folds its bands.", "r²SCAN can choose the wrong magnetic order, or give one to a crystal that really has none."], "caution": "Some of these results are doubtful; see the notes after them.", "structure": {"cell": {"a": 6.448, "b": 11.168, "c": 7.104, "beta": 107.74}, "sites": [["Na", "4g", 0, 0.1646, 0], ["Mn", "2c", 0, 0, 0.5], ["Sn", "4h", 0, 0.332, 0.5], ["S", "4i", 0.2668, 0, 0.2925], ["S", "8j", 0.2395, 0.171, 0.7141]], "relaxed_in": "r²SCAN", "before_relaxation": {"source": "a calculated one from the Alexandria database", "space_group": "C2/m", "cell": {"a": 6.522, "b": 11.052, "c": 7.07, "beta": 108.77}, "sites": [["Na", "4g", 0, 0.1728, 0], ["Mn", "2c", 0, 0, 0.5], ["Sn", "4h", 0, 0.3318, 0.5], ["S", "4i", 0.2247, 0, 0.3021], ["S", "8j", 0.2204, 0.1502, 0.7046]]}}, "values": {"formation_energy_eV_per_atom": -0.908, "energy_above_hull_meV_per_atom": 0, "cohesive_energy_eV_per_atom": 3.6, "band_gap_eV": 0.93, "gap_is_direct": false, "least_direct_gap_eV": 1.01, "density_g_per_cm3": 3.62, "volume_Å3_per_atom": 22.15, "magnetic_order": "antiferromagnetic", "kind_of_order_is_decided_in_this_method": true, "net_moment_μB_per_formula_unit": 0.0, "formation_energy_with_spin_orbit_eV_per_atom": -0.904, "band_gap_with_spin_orbit_eV": 0.94, "dimensions_of_bonding": 3, "is_polar": false, "nearest_neighbours_Å": {"Sn–S": 2.55, "Mn–S": 2.58, "Na–S": 2.87}, "neighbours": {"Na": "6 S (2 at 2.87, 2 at 2.90 and 2 at 2.91 Å) [NaS₆ octahedron, angles 79 to 102°]", "Mn": "6 S (2 at 2.58 and 4 at 2.63 Å) [MnS₆ octahedron, angles 87 to 93°]", "Sn": "6 S (2 at 2.55, 2 at 2.57 and 2 at 2.59 Å) [SnS₆ octahedron, angles 86 to 92°]", "S1": "2 Sn at 2.57 Å, 1 Mn at 2.58 Å and 2 Na at 2.91 Å", "S2": "2 Sn at 2.55 and 2.59 Å, 1 Mn at 2.63 Å and 2 Na at 2.87 and 2.90 Å"}, "shortest_distances_of_other_pairs_Å": {"Na–Na": 3.68, "Mn–Sn": 3.71, "Sn–Sn": 3.71, "Na–Mn": 4.0}, "lowest_mixture_of_other_formulas": [{"formula": "Na2SnS3", "space_group": "C2/c", "share_of_atoms": 0.545, "formation_energy_eV_per_atom": -1.033, "structure_is_by_analogy": true}, {"formula": "SnS2", "space_group": "P-3m1", "share_of_atoms": 0.273, "formation_energy_eV_per_atom": -0.492, "structure_is_from": "the Materials Project"}, {"formula": "MnS", "space_group": "F-43m", "share_of_atoms": 0.182, "formation_energy_eV_per_atom": -1.12, "structure_is_from": "the Materials Project"}], "energy_above_that_mixture_meV_per_atom": -6}, "notes_on_the_results": {"notes": ["Through its 6 S, Na shares edges with 3 Na, 2 Mn and 4 Sn, and corners with 2 Mn and 4 Sn. Through its 6 S, Mn shares edges with 4 Na and 6 Sn, and corners with 4 Na. Through its 6 S, Sn shares edges with 4 Na, 3 Mn and 3 Sn, and corners with 4 Na.", "The formation energy is relative to bcc Na, antiferromagnetic δ-Mn (lower in r²SCAN than its usual form), grey Sn and orthorhombic S₈.", "The MnS in the mixture lies 45 meV per atom below its usual form, which is in space group Fm-3m (COD 9008675).", "The relaxed crystal is itself among the listed phases, one from Alexandria.", "Without a U, the gap in r²SCAN of a compound with moments on an open d shell can be several times too narrow."]}, "run_times": {"relaxation_and_ground_state": ["The learned potential PET-OMat, first guess at the structure, which DFT may not use (11 atoms): 7 s on 4 vCPUs (AMD EPYC).", "r²SCAN single point, 6 runs (11 atoms, spin-polarised): from 17 s (90 k-points, light settings) to 27 s (96 k-points, light settings) on 4 vCPUs (Intel Xeon), summing to 2.2 min.", "r²SCAN single point, 9 runs (spin-polarised): from 7 s to 24 s (both of those: 22 atoms, 48 k-points, light settings) on 16 vCPUs, summing to 2.1 min.", "r²SCAN relaxation (11 atoms, 180 k-points, spin-polarised, 9 steps): 77 s on 16 vCPUs (Intel Xeon).", "r²SCAN single point with band energies, 3 runs (22 atoms, spin-polarised): from 16 s (32 k-points, bands at 13 k-points) to 1.8 min (90 k-points, bands at 154 k-points) on 16 vCPUs (Intel Xeon), summing to 3.0 min.", "r²SCAN+SOC single point with band energies (22 atoms, 32 k-points, bands at 13 k-points): 1.8 min on 16 vCPUs (Intel Xeon).", "Together these used 2.3 vCPU-hours."]}}